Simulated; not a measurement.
{"formula": "AgTe", "space_group": "Pnma", "property": "lattice thermal conductivity", "of": {"temperature_K": 300}, "method": {"name": "harmonic phonons by finite displacements in r²SCAN+rVV10", "program": "Our DFT code for the forces and phonopy 4.13 for the interpolation, with our own scripts for the force constants and sums", "known_error": "In our tests of r²SCAN, 11 of 136 crystals with a measured structure had an imaginary mode, and in 7 crystals whose lowest mode was at 20i to 73i cm⁻¹, VASP's lay within 9 cm⁻¹ of it."}, "notes": ["The values leave out spin–orbit coupling.", "The remaining notes are on the crystal's structure and ground state.", "r²SCAN+rVV10 puts Cu's and Ag's filled d levels too high, so such a compound's gap is typically 0.6 to 1.1 eV too narrow, and can close."], "caution": "Some of these results are doubtful; see the notes after them.", "structure": {"cell": {"a": 19.889, "b": 8.942, "c": 4.656}, "sites": [["Ag", "4c", 0.0579, 0.25, 0.2106], ["Ag", "4c", 0.3457, 0.25, 0.2152], ["Ag", "8d", 0.0688, 0.0039, 0.6088], ["Te", "4c", 0.2402, 0.25, 0.8106], ["Te", "4c", 0.4747, 0.25, 0.7989], ["Te", "8d", 0.1586, 0.0227, 0.069]], "relaxed_in": "r²SCAN+rVV10", "starting_structure": "a measured one from the Crystallography Open Database"}, "values": {"conductivity_W_per_m_K": null}, "ground_state": {"method": "r²SCAN+rVV10", "program": "our DFT code", "energy_above_hull_meV_per_atom": 8, "magnetic_order": "none"}, "notes_on_the_results": {"notes": ["No conductivity was calculated, since the Boltzmann equation needs every phonon to be real.", "There are imaginary modes at 2 of the 8 wavevectors that were calculated. The lowest calculated mode is 13i cm⁻¹ at Γ. It has 80% of its kinetic energy on Ag and 20% on Te. Ag moves furthest. So the crystal would probably distort at 0 K, unless zero-point motion prevents it. Heat can make such a structure stable, which harmonic phonons can't show.", "The remaining notes are on the crystal's structure and ground state.", "Learned potentials relaxed some other structures of this formula and put them higher, and DFT didn't calculate them, so one may still be lower."]}, "run_times": {"this_property": ["Our DFT code, r²SCAN+rVV10 single point, 120 runs: from 94 s (32 atoms, 96 k-points) to 15 min (64 atoms, 48 k-points) on 16 vCPUs, summing to 14 h.", "Our DFT code, r²SCAN DFPT permittivity and Born charges with their ground state (32 atoms, 48 k-points, further k-points of its own for the field's response): 10 min on 16 vCPUs (Intel Xeon).", "phonopy, phonon spectrum and thermal properties from given force constants (32 atoms): 7 s on 4 vCPUs (AMD EPYC).", "phonopy, phonon density of states from given force constants (32 atoms): 3 s on 4 vCPUs (AMD EPYC).", "Together these used 223 vCPU-hours."]}}